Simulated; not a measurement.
{"series": "S adatoms on faces of Ag", "what_changes": "the face", "about": "These values are gathered from the members' own records, and the series may have further members that aren't given here. A pair of members is compared in the methods that have both. The methods disagree on it if two put it in opposite orders, each by more than any stated margin, and it's otherwise too close to tell if one is within that margin. Signs are counted likewise. A percentage is null where the mean size is within the margin. Agreement between methods doesn't show that they're right.", "quantities": [{"quantity": "barrier for hopping, in the easiest direction, in eV", "methods_and_checks": ["Plane-wave PAW in the DFT code. Sites and paths were searched on a learned potential that was corrected to each member's first method, and were converged in every semilocal one, while any hybrid's values are single points. A barrier for hopping is the highest saddle on the lowest route that was found from the adatom's lowest site to a copy of it, less that site's energy. On flat faces, mostly of metals, r²SCAN+rVV10's barriers have a median error of 26% against 87 measurements, which misses our mark of 20%."], "members": [{"member": "Ag(100)", "r²SCAN+rVV10": 0.831, "PBEsol": 0.85, "RPBE": 0.708}, {"member": "Ag(110)", "r²SCAN+rVV10": 0.339, "PBEsol": 0.335, "RPBE": 0.267}, {"member": "Ag(111)", "r²SCAN+rVV10": 0.184, "PBEsol": 0.207, "RPBE": 0.188}], "agreement": {"margin": 0.02, "all methods": {"on_each_member's_sign": {"agree": 3, "disagree": 0}, "on_each_pair's_order": {"agree": 3, "disagree": 0}}, "PBEsol against r²SCAN+rVV10": {"on_each_member's_sign": {"agree": 3, "disagree": 0}, "on_each_pair's_order": {"agree": 3, "disagree": 0}, "mean_difference": 0.0127, "mean_absolute_difference_as_percent_of_the_mean_size": 3.4, "mean_absolute_difference_in_changes_between_members_as_percent_of_their_mean_size": 4.2}, "RPBE against r²SCAN+rVV10": {"on_each_member's_sign": {"agree": 3, "disagree": 0}, "on_each_pair's_order": {"agree": 3, "disagree": 0}, "mean_difference": -0.0637, "mean_absolute_difference_as_percent_of_the_mean_size": 14.7, "mean_absolute_difference_in_changes_between_members_as_percent_of_their_mean_size": 19.6}}}, {"quantity": "adsorption energy, in eV", "methods_and_checks": ["Plane-wave PAW in the DFT code. Sites and paths were searched on a learned potential that was corrected to each member's first method, and were converged in every semilocal one, while any hybrid's values are single points. An adsorption energy is from the clean slab and the free atom, and is negative where the atom binds. Against 26 measured adsorption energies of metal atoms, nearly all on metals, r²SCAN+rVV10's median error is 26% (0.53 eV; always guessing the measured median gives 15%), and it binds too strongly in 21. That misses our mark of 10%."], "members": [{"member": "Ag(100)", "r²SCAN+rVV10": -4.305, "PBEsol": -4.498, "RPBE": -3.599}, {"member": "Ag(110)", "r²SCAN+rVV10": -4.35, "PBEsol": -4.506, "RPBE": -3.514}, {"member": "Ag(111)", "r²SCAN+rVV10": -3.789, "PBEsol": -4.021, "RPBE": -3.192}], "agreement": {"margin": 0.02, "all methods": {"on_each_member's_sign": {"agree": 3, "disagree": 0}, "on_each_pair's_order": {"agree": 2, "disagree": 1}}, "PBEsol against r²SCAN+rVV10": {"on_each_member's_sign": {"agree": 3, "disagree": 0}, "on_each_pair's_order": {"agree": 2, "disagree": 0, "too_close_to_tell": 1}, "mean_difference": -0.194, "mean_absolute_difference_as_percent_of_the_mean_size": 4.7, "mean_absolute_difference_in_changes_between_members_as_percent_of_their_mean_size": 13.5}, "RPBE against r²SCAN+rVV10": {"on_each_member's_sign": {"agree": 3, "disagree": 0}, "on_each_pair's_order": {"agree": 2, "disagree": 1}, "mean_difference": 0.713, "mean_absolute_difference_as_percent_of_the_mean_size": 17.2, "mean_absolute_difference_in_changes_between_members_as_percent_of_their_mean_size": 42.6}}}]}